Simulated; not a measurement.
{"formula": "Li3MnTi2S6", "space_group": "C2/m", "property": "band gap", "method": {"name": "HSE06, without phonons or spin–orbit coupling", "program": "dft", "known_error": "In our tests on 44 magnetic insulators of 3d metals, HSE06 missed the measured gap, mostly an edge of absorption, by 0.7 eV on average, and was usually too wide."}, "notes": ["Whether the gap is direct is judged in the zone of the magnetic cell, which is twice as large as the crystal's primitive cell and folds its bands.", "HSE06 can hold up moments and open a false gap in a compound that is really a metal, as many with one d electron or a mixed valence are.", "The remaining notes are on the crystal's structure and ground state.", "r²SCAN can choose the wrong magnetic order, or give one to a crystal that really has none."], "caution": "The crystal's structure or ground state is in some doubt; see the notes after the results.", "values": {"band_gap_eV": 1.11, "gap_type": "indirect", "least_direct_gap_eV": 1.18}, "structure": {"cell": {"a": 6.19, "b": 10.656, "c": 6.373, "beta": 108.6}, "sites": [["Li", "2a", 0, 0, 0], ["Li", "4g", 0, 0.3287, 0], ["Mn", "2d", 0, 0.5, 0.5], ["Ti", "4h", 0, 0.156, 0.5], ["S", "4i", 0.2384, 0, 0.7441], ["S", "8j", 0.2502, 0.3283, 0.7291]], "relaxed_in": "r²SCAN", "starting_structure": "a calculated one from the Alexandria database"}, "ground_state": {"method": "r²SCAN", "program": "dft", "energy_above_hull_meV_per_atom": 9, "band_gap_eV": 0.22, "magnetic_order": "antiferromagnetic"}, "notes_on_the_results": {"notes": ["The remaining notes are on the crystal's structure and ground state.", "Calculated moments can open a gap as narrow as this crystal's in one that is really a metal, as r²SCAN's do in TaSe₂, though a real gap may also be wider."]}, "run_times": {"this_property": ["HSE06 single point with band energies (24 atoms, 24 k-points, bands at 4 k-points, spin-polarised): 57 s on 16 vCPUs (Intel Xeon)."]}}